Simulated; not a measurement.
{"formula": "MgSe", "space_group": "F-43m", "property": "point defect", "of": {"defect": "O on Se's site"}, "method": {"name": "HSE06 supercell at one k-point, with the atoms held where r²SCAN+rVV10 left them after a search in PBEsol, and corrected for its size", "program": "VASP 6.6.1, with our DFT code for the band gap and the permittivities, and pydefect 0.10.1 for the correction", "known_error": "This sort of defect wasn't checked systematically, but donors' levels deeper than 0.1 eV were 0.3 eV from measured ones on average, and anion vacancies' 0.5 eV; it binds localised holes less deeply than our study in r²SCAN, by up to 2 eV in the widest gaps."}, "notes": ["Charges from +2 to −2 were calculated, in a supercell of 54 atoms whose images lie 12.6 Å apart. There, at one mean-value k-point, away from Γ, VASP relaxed 16 defect structures with PBEsol, and then, with r²SCAN+rVV10, the best at each charge that the defect held. A relaxation stops, often at its first step in the second functional, once it is predicted to gain under 4 meV more in the first or 8 meV in the second, and that gain is counted. One that runs out of steps may have up to 50 meV left. The size correction (after Kumagai and Oba) uses a static permittivity of 6.6.", "An electron that might trap itself beside it wasn't sought.", "The remaining notes are on the crystal's structure and ground state.", "The gap in r²SCAN+rVV10 is typically 20 to 30% too narrow, by our tests."], "caution": "Some of these results are doubtful; see the notes after them.", "structure": {"cell": {"a": 5.928}, "sites": [["Mg", "4a", 0, 0, 0], ["Se", "4c", 0.25, 0.25, 0.25]], "relaxed_in": "r²SCAN+rVV10", "starting_structure": "a calculated one from the Open Quantum Materials Database"}, "values": {"stable_charges": null, "transition_levels": null}, "ground_state": {"method": "r²SCAN+rVV10", "program": "our DFT code", "energy_above_hull_meV_per_atom": 24, "magnetic_order": "none"}, "notes_on_the_results": {"notes": ["VASP then ran HSE06 on three of the defect's structures and on the perfect cell, with the atoms held. Those are the states that were stable in r²SCAN or might become so, and the hybrid hasn't tested any other charge. The valence-band top is the perfect cell's highest level, moved by r²SCAN's step from its k-point to the true top, and the gap of 3.7 eV is HSE06's by our DFT code.", "Its levels in HSE06 aren't settled, since the study in r²SCAN, with self-interaction taken out, traps a hole on it, and the hybrid binds it less than that study does, and by under 0.6 eV if at all, on a structure from that study.", "Counting from the valence-band top, the study from r²SCAN+rVV10's energies, in the same gap, has (+1/0) at 0.32 eV. That study's energy at a charge of +1 isn't plain r²SCAN's, whose self-interaction tends to spread a carrier. The trapped hole's energy is taken from its orbital, as calculated in the same structure without that carrier.", "These further numbers aren't settled. By HSE06's own states, at +1, 0 and −1, (+1/0) lies 0.05 eV inside the valence band, and the charge is 0 throughout the gap. The energy of so spread a hole depends on the cell. At its one k-point, the perfect crystal's highest filled level lies 0.02 eV below the valence-band top, and the hole gains up to 0.09 eV by exchange with itself.", "The remaining notes are on the crystal's structure and ground state.", "The crystal lies 24 meV per atom above another structure of this formula, a measured one (COD 9008673) in space group Fm-3m."]}, "run_times": {"this_property": ["Our DFT code, r²SCAN single point, 2 runs (2 atoms): 3 s (9×9×9 k-mesh) and 4 s (6×6×6 k-mesh) on 4 vCPUs (AMD EPYC).", "Our DFT code, r²SCAN single point with band energies, 2 runs (2 atoms, 6×6×6 k-mesh): 3 s (bands at 45 k-points) and 5 s (bands at 2 k-points) on 4 vCPUs (AMD EPYC).", "Our DFT code, HSE06 single point with band energies (2 atoms, 5×5×5 k-mesh, bands at 2 k-points): 7 s on 16 vCPUs (AMD EPYC).", "Our DFT code, r²SCAN single point with band energies (2 atoms, 7×7×7 k-mesh, bands at 4 k-points): 3 s on 4 vCPUs (Intel Xeon 6975P-C).", "Our DFT code, r²SCAN DFPT Γ-point phonons, permittivity and Born charges with their ground state (2 atoms, 6×6×6 k-mesh, further k-points of its own for the field's response): 8 s on 4 vCPUs (Intel Xeon Platinum 8488C).", "pydefect, finite-size charge corrections, 21 runs: 2 to 3 s each on 4 vCPUs (AMD EPYC), summing to 50 s.", "Its runs, timed or not, include those on the perfect crystal, and the semilocal search for the defect's structures."]}}